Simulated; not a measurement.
{"formula": "Pd2BiSb", "space_group": "Pbcm", "property": "band gap", "method": {"name": "HSE06, without phonons or spin–orbit coupling, but for the values that name the coupling", "program": "dft", "known_error": "In our tests HSE06 closed several narrow gaps, of up to 0.3 eV, and an optical one of 0.75 eV. A zero can also be false where the real crystal has a lower symmetry."}, "values": {"band_gap_eV": 0.0, "band_gap_with_spin_orbit_eV": 0.0}, "structure": {"cell": {"a": 8.365, "b": 7.234, "c": 5.719}, "sites": [["Pd", "4c", 0.1089, 0.25, 0], ["Pd", "4c", 0.6426, 0.25, 0], ["Bi", "4d", 0.377, 0.0901, 0.25], ["Sb", "4d", 0.1253, 0.5755, 0.25]], "relaxed_in": "r²SCAN", "starting_structure": "a calculated one from the Alexandria database"}, "ground_state": {"method": "r²SCAN", "program": "dft", "energy_above_hull_meV_per_atom": 0, "band_gap_eV": 0.0, "band_gap_with_spin_orbit_eV": 0.0, "magnetic_order": "none"}, "notes_on_the_results": {"notes": ["When HSE06 is made self-consistent with spin–orbit coupling, there is still no gap."]}, "run_times": {"this_property": ["HSE06 single point with band energies (16 atoms, 54 k-points, bands at 10 k-points): 2.1 min on 16 vCPUs (Intel Xeon).", "r²SCAN+SOC single point with band energies (16 atoms, 72 k-points, with a search for the band edges over many further k-points): 2.5 min on 16 vCPUs (Intel Xeon).", "HSE06+SOC single point with band energies (16 atoms, 54 k-points, bands at 4 k-points): 20 min on 8 vCPUs (Intel Xeon).", "Together these used 3.9 vCPU-hours."]}}